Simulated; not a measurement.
{"formula": "YIrPdSi2", "space_group": "I-4m2", "property": "relaxed structure and formation energy", "method": {"name": "r²SCAN", "program": "dft", "known_error": "On alloys and other crystals with few anions or none in our tests, it missed measured formation enthalpies by 0.05 eV per atom and volumes by 1.5% on average. Its competing phases and elements may have used any of our builds. Put on one zero, their energies agreed within 0.13 meV per atom in nine of ten, but about one magnetic run in fifty ended in another state."}, "notes": ["A learned potential took the relaxation's first steps, and DFT finished it. No distortion of lower symmetry was looked for, except any that an order of spins or orbitals brings, so the crystal may be unstable against one.", "The values with spin–orbit coupling rest on a further run, with no atom moved. All the others leave it out.", "The hull is built from a list of measured and predicted phases of these elements, in the same method. Most of those were relaxed by a learned potential and then loosely by DFT, which in a few left the potential's cell as it was.", "In our tests the cohesive energies of 22 transition metals missed by 0.4 eV per atom on average, and a compound carries its elements' errors in proportion.", "The states at the Fermi level are averaged over about 0.1 eV.", "Our list of phases has no other structure of this formula, so none was compared."], "structure": {"cell": {"a": 4.08, "c": 9.979}, "sites": [["Y", "2a", 0, 0, 0], ["Ir", "2c", 0, 0.5, 0.25], ["Pd", "2d", 0, 0.5, 0.75], ["Si", "4e", 0, 0, 0.3814]], "relaxed_in": "r²SCAN", "before_relaxation": {"source": "a calculated one from the Open Quantum Materials Database", "space_group": "I-4m2", "cell": {"a": 4.083, "c": 10.068}, "sites": [["Y", "2a", 0, 0, 0], ["Ir", "2c", 0, 0.5, 0.25], ["Pd", "2d", 0, 0.5, 0.75], ["Si", "4e", 0, 0, 0.3831]]}}, "values": {"formation_energy_eV_per_atom": -1.016, "energy_above_hull_meV_per_atom": 59, "cohesive_energy_eV_per_atom": 5.95, "band_gap_eV": 0.0, "states_at_fermi_level_per_eV_per_atom": 0.47, "unenhanced_sommerfeld_coefficient_mJ_per_K2_per_mol_of_atoms": 1.11, "density_g_per_cm3": 8.87, "volume_Å3_per_atom": 16.61, "magnetic_order": "none", "formation_energy_with_spin_orbit_eV_per_atom": -1.01, "band_gap_with_spin_orbit_eV": 0.0, "states_at_fermi_level_with_spin_orbit_per_eV_per_atom": 0.5, "dimensions_of_bonding": 3, "is_polar": false, "nearest_neighbours_Å": {"Si–Si": 2.37, "Ir–Si": 2.42, "Pd–Si": 2.42, "Y–Si": 3.12}, "neighbours": {"Y": "8 Si at 3.12 Å, 4 Ir at 3.22 Å and 4 Pd at 3.22 Å", "Ir": "4 Si at 2.42 Å, 4 Pd at 2.89 Å and 4 Y at 3.22 Å", "Pd": "4 Si at 2.42 Å, 4 Ir at 2.89 Å and 4 Y at 3.22 Å", "Si": "1 Si at 2.37 Å, 2 Ir at 2.42 Å, 2 Pd at 2.42 Å and 4 Y at 3.12 Å"}, "lowest_mixture_of_other_formulas": [{"formula": "YIr2Si2", "space_group": "I4/mmm", "share_of_atoms": 0.5, "formation_energy_eV_per_atom": -1.175, "structure_is_from": "the Materials Project"}, {"formula": "YPd2Si2", "space_group": "I4/mmm", "share_of_atoms": 0.5, "formation_energy_eV_per_atom": -0.976, "structure_is_from": "the Materials Project"}], "energy_above_that_mixture_meV_per_atom": 59}, "notes_on_the_results": {"notes": ["The formation energy is relative to hcp Y (ferromagnetic in r²SCAN, unlike the real metal; the moments lower that metal by about 40 meV per Y atom), fcc Ir, fcc Pd (ferromagnetic in r²SCAN, unlike the real metal; the moments lower that metal by about 10 meV per Pd atom) and diamond Si.", "No lower state came from starting with parallel or opposed spins."]}, "run_times": {"relaxation_and_ground_state": ["The learned potential PET-MAD, first guess at the structure, which DFT may not use (5 atoms): 12 s on 4 vCPUs (AMD EPYC).", "r²SCAN single point, 11 runs: from 4 s (5 atoms, 392 k-points, light settings) to 19 s (10 atoms, 216 k-points, spin-polarised, light settings) on 4 vCPUs (AMD EPYC), summing to 90 s.", "r²SCAN single point (10 atoms, 256 k-points, spin-polarised, light settings): 13 s on 16 vCPUs (AMD EPYC).", "r²SCAN relaxation (5 atoms, 512 k-points, 5 steps): 15 s on 4 vCPUs (AMD EPYC).", "r²SCAN single point with band energies (5 atoms, 512 k-points, bands at 284 k-points): 14 s on 4 vCPUs (AMD EPYC).", "r²SCAN single point with density of states (5 atoms, 243 k-points, 1,944-point k-mesh for the density of states): 10 s on 4 vCPUs (AMD EPYC).", "r²SCAN+SOC single point with density of states (5 atoms, 243 k-points, 1,944-point k-mesh for the density of states): 14 s on 16 vCPUs (AMD EPYC).", "Together these used 17 vCPU-minutes."]}}